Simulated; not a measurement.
{"formula": "Ge2O3", "space_group": "R-3", "property": "electric field gradients and quadrupole couplings", "method": {"name": "r²SCAN+rVV10", "program": "dft", "known_error": "In our tests on 74 crystals, 83 quadrupole couplings of various elements lay typically 10% from the measured ones, and within 25% four times in five, though small ones can be far off."}, "notes": ["The gradients are for atoms at rest. Vzz is the tensor's principal value of largest size. A coupling is the size of eQVzz/h, for the isotope's tabulated quadrupole moment Q (Stone, IAEA, INDC(NDS)-0833, 2021). A site's number counts its element's sites in the structure's order.", "The remaining notes are on the crystal's structure and ground state.", "The gap in r²SCAN+rVV10 is typically 20 to 30% too narrow, by our tests."], "structure": {"cell": {"a": 4.837, "c": 19.571}, "sites": [["Ge", "6c", 0, 0, 0.1042], ["Ge", "6c", 0, 0, 0.3331], ["O", "18f", 0.0007, 0.3507, 0.053]], "relaxed_in": "r²SCAN+rVV10", "starting_structure": "a calculated one from the Open Quantum Materials Database"}, "values": {"sites": {"Ge1": {"Vzz_1e21_V_per_m2": -15.5, "asymmetry": 0.0, "isotope": "73Ge", "quadrupole_coupling_size_MHz": 73.3, "highest_NQR_line_MHz": 12.2}, "Ge2": {"Vzz_1e21_V_per_m2": 1.93, "asymmetry": 0.0, "isotope": "73Ge", "quadrupole_coupling_size_MHz": 9.15, "highest_NQR_line_MHz": 1.53}, "O": {"Vzz_1e21_V_per_m2": -10.4, "asymmetry": 0.3, "Vzz_axis": "at 80° to its shortest bond (to Ge)", "isotope": "17O", "quadrupole_coupling_size_MHz": 6.46, "highest_NQR_line_MHz": 1.9}}}, "ground_state": {"method": "r²SCAN+rVV10", "program": "dft", "energy_above_hull_meV_per_atom": 105, "magnetic_order": "none"}, "notes_on_the_results": {"notes": ["By Löwdin's projections, O's p orbital along the axis of Vzz holds 1.86 electrons, and the two across it 1.58 each on average. These counts move charge from anions to cations, so they compare only between sites with like neighbours, and to about 0.03 electron. In our tests such counts followed large changes of a gradient, but not always those of about 10%."]}, "run_times": {"this_property": ["r²SCAN+rVV10 single point with electric field gradients (10 atoms, 320 k-points): 6 s on 4 vCPUs (AMD EPYC).", "r²SCAN+rVV10 single point (10 atoms, 320 k-points): 14 s on 4 vCPUs (AMD EPYC).", "Together these used 80 vCPU-seconds."]}}